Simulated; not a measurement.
{"conductor": "W (bcc)", "grain_boundary": "asymmetric 52.2° boundary (3 -4 0)/(2 -11 10) (Σ75)", "guest": "O", "series": ["One O atom in each repeat of the asymmetric 52.2° boundary (3 -4 0)/(2 -11 10) (Σ75) of W (bcc)"], "method_of_the_energies": "Plane-wave PAW DFT in our DFT code, at 0 K, without vibrations or spin–orbit coupling. The periodic cell has 294 atoms, and two boundaries about 16 Å apart, which an inversion makes alike. r²SCAN relaxed its atoms (to 0.015 eV/Å, on a coarser mesh, and without the program's test for saddles) and its third vector. The energies are single points on a mesh of 14 k-points in the whole zone, in a single layer along the normal, with a Gaussian smearing of 0.15 eV extrapolated to none, and with the search for lower electronic states on. Those in PBEsol and RPBE are on r²SCAN's structures, scaled evenly to each method's own bulk volume. The plane waves fade out smoothly around 540 eV in r²SCAN, 510 eV in PBEsol and 510 eV in RPBE. The segregation energy is the cost of moving the guest to the boundary from the perfect crystal, so a negative one favours the boundary. In the perfect crystal the guest has the lowest of 4 forms that r²SCAN relaxed, in holes that a learned potential proposed or in an atom's place. That cell is fixed, and has 144 sites and 64 k-points. Any of the host's atoms that are gained or lost count at the bulk's energy. The clean boundary has the same cutoffs and k-points.", "method_of_the_resistance": "Landauer transmission at zero bias between two semi-infinite perfect crystals, from plane-wave PAW DFT in our DFT code, in r²SCAN, PBEsol and LAK (the meta-GGA of Lebeda, Aschebrock and Kümmel), all on one structure. The junction's potential comes from a slab of 430 atoms, with about 15 Å or more of each crystal, k-points that span 38 Å or more, a Gaussian smearing of 0.1 eV and no search for lower electronic states. Each crystal's potential comes from a bulk run of its own. The plane waves fade out smoothly around 540 eV in r²SCAN, 510 eV in PBEsol and 570 eV in LAK. The conductance per area, G, is averaged over the electrons' energies at 300 K, with the atoms at rest, and is summed over 32 inequivalent k-points in r²SCAN, on a fixed mesh of 10×6. With G₁ and G₂ the perfect crystals' ballistic conductances, the specific resistance is 1/G − (1/G₁ + 1/G₂)/2, a formula that takes the arriving electrons' directions to be randomised. 1 fΩ m² is 10⁻¹⁵ Ω m². The junction is one boundary of the periodic cell, cut midway to the next on each side, and not relaxed again. The program's second, refined self-consistent run was left out.", "structure_found_by": "The clean boundary is the lowest that r²SCAN relaxed after a search on learned potentials. The learned potential PET-MAD relaxed one O atom in each of 248 of the boundary's holes, which gave 117 unlike sites that lie within 4 Å of its plane and beside a disturbed atom. This series takes that potential's three lowest, and others spread evenly over its ranks. This one was number 61 from the lowest, and r²SCAN relaxed it, with no annealing. The guests repeat with the cell.", "tests": "For three lone O and C atoms at such boundaries in Ru and Cu, finer meshes at the boundary changed the segregation energy by at most 0.025 eV (2.5%). A finer sum over k-points, with 15 Å of each crystal in place of 11, changed the added resistance by at most 3% of itself. Thicker grains weren't tested with a guest. Without one, grains about 1.7 times as thick changed the resistance by 7% in MoSi2, by 4% in Cu and by under 2% in seven other conductors. On 15 ordered grain boundaries in 11 conductors, 25 Å of each crystal in the slab changed the resistance by at most 0.5%. As a second code, SIESTA with TBtrans repeated 21 of our smaller general boundaries and faults in PBEsol, on the same structures and by the same formula. Of those, 9 had guests, and all were drawn at random. Our DFT code's whole resistance differed from SIESTA's by a median 0.9%, and by at most 19%.", "lab_check": "We found no usable measurement of what a known amount of an impurity adds to a boundary's resistance. On elemental metals' clean boundaries this method missed its lab check, as in earlier studies, since real polycrystals resisted up to several times as much. These energies haven't been compared with measurements.", "geometry": {"chosen": "At random, from the boundaries with unlike planes on the two sides that fit a small periodic cell, are turned by over 15° and lie over 10° from a symmetric one, leaving out those near Σ3 to Σ11. It stands for a general boundary, but isn't a draw from a real film's.", "lower grain": {"plane": "(3 -4 0)", "along_x": "[0 0 -1]"}, "upper grain": {"plane": "(2 -11 10)", "along_x": "[-1 -2 -2]"}, "disorientation_deg": 52.2, "that_smallest_equivalent_rotation's_axis_from_the_boundary's_normal_deg": 90, "sigma": 75, "largest_strain_of_either_grain_in_the_plane_percent": 0.0, "r²SCAN_lattice_constants_A": [3.169, 3.169, 3.169]}, "guests_per_nm2": 0.66, "segregation_energy_eV": {"r²SCAN": -1.42, "PBEsol": -1.32, "RPBE": -1.29}, "resistance": {"r²SCAN": {"specific_resistance_fOhm_m2": 1.62, "conductance_per_fOhm_m2": 0.3513, "perfect_crystal's_ballistic_conductance_per_fOhm_m2": {"lower grain": 0.812, "upper grain": 0.82}, "percent_of_channels_reflected": {"lower grain": 56.7, "upper grain": 57.1}, "percent_that_must_reflect_for_want_of_a_channel_at_the_same_wavevector_of_this_cell": {"lower grain": 9.0, "upper grain": 9.0}, "change_in_the_resistance_on_every_other_k_point_percent": 0.2}, "PBEsol": {"specific_resistance_fOhm_m2": 1.48, "conductance_per_fOhm_m2": 0.384, "perfect_crystal's_ballistic_conductance_per_fOhm_m2": {"lower grain": 0.887, "upper grain": 0.899}, "percent_of_channels_reflected": {"lower grain": 56.7, "upper grain": 57.3}, "percent_that_must_reflect_for_want_of_a_channel_at_the_same_wavevector_of_this_cell": {"lower grain": 8.0, "upper grain": 9.0}, "change_in_the_resistance_on_every_other_k_point_percent": 0.6}, "LAK": {"specific_resistance_fOhm_m2": 1.95, "conductance_per_fOhm_m2": 0.2972, "perfect_crystal's_ballistic_conductance_per_fOhm_m2": {"lower grain": 0.711, "upper grain": 0.707}, "percent_of_channels_reflected": {"lower grain": 58.2, "upper grain": 57.9}, "percent_that_must_reflect_for_want_of_a_channel_at_the_same_wavevector_of_this_cell": {"lower grain": 9.0, "upper grain": 9.0}, "change_in_the_resistance_on_every_other_k_point_percent": -2.4}, "PBEsol+SOC": {"no_result": "It ran out of memory."}}, "its_range_across_methods_as_percent_of_their_mean": 27.8, "resistivity_that_one_such_boundary_across_a_line_every_10_nm_would_add_uOhm_cm": {"r²SCAN": 16.2, "PBEsol": 14.8, "LAK": 19.5}, "the_clean_boundary": {"r²SCAN_energy_J_m2": 2.64, "specific_resistance_fOhm_m2": {"r²SCAN": 1.63, "PBEsol": 1.48, "LAK": 2.01}}, "added_resistance": {"fOhm_m2": {"r²SCAN": -0.005, "PBEsol": 0.008, "LAK": -0.052}, "as_percent_of_the_clean": {"r²SCAN": -0.3, "PBEsol": 0.5, "LAK": -2.6}, "agreement": "It's within our margin of 1.5% in some of the methods.", "fOhm_m2_on_every_other_k_point": {"r²SCAN": 0.019, "PBEsol": 0.007, "LAK": -0.002}}, "the_boundary": {"about": "In r²SCAN, against the perfect crystal with as many atoms. An atom is disturbed if its dozen or so nearest neighbours lie, as a root mean square, over 0.27 Å from their places on either side. Those counts, the distances and the holes are of the host's atoms alone. A guest's neighbours reach to 1.25 times its shortest bond to another element, allowing for the atoms' sizes.", "guests": [{"height_over_the_boundary's_plane_A": 1.9, "neighbours_A": [["W", 2.06], ["W", 2.08], ["W", 2.12], ["W", 2.21], ["W", 2.25]], "Voronoi_volume_A3": 11.6, "Bader_charge_e": -1.29}], "the_guest_in_the_bulk": {"sort": "an added atom", "neighbours_A": [["W", 1.95], ["W", 1.95], ["W", 1.96], ["W", 1.96]], "Voronoi_volume_A3": 10.2, "Bader_charge_e": -1.31}, "farthest_that_a_host_atom_moved_A": 1.01, "with_the_guests": {"repeat's_area_A2": 150.6, "excess_volume_A3_per_A2": 0.33, "disturbed_atoms_per_nm2": 33.9, "thickness_of_their_layer_A": 7.2, "change_in_pairs_within_3.83_A_per_nm2": {"W–W": -10.6}, "shortest_distances_A": {"W–W": {"here": 2.46, "in_the_bulk": 2.74}}, "roomiest_hole's_distance_to_its_atoms_A": {"here": 2.25, "in_the_bulk": 1.77}}, "clean": {"repeat's_area_A2": 150.6, "excess_volume_A3_per_A2": 0.27, "disturbed_atoms_per_nm2": 31.2, "thickness_of_their_layer_A": 5.3, "change_in_pairs_within_3.83_A_per_nm2": {"W–W": -8.0}, "shortest_distances_A": {"W–W": {"here": 2.43, "in_the_bulk": 2.74}}, "roomiest_hole's_distance_to_its_atoms_A": {"here": 2.26, "in_the_bulk": 1.77}}}, "structure": {"repeat_in_the_plane_A": [[9.507, 0.0, 0.0], [-3.169, 15.8449, 0.0]], "lower_crystal": {"fills_the_heights_below_A": 0.0, "vectors_A": [[-3.169, 0.0, 0.0], [0.0, -15.8449, 0.0], [1.5845, -2.2183, 0.3169]], "atoms_A": [["W", 5.546, 9.032, -0.158]]}, "atoms_between_A": [["W", 0.809, 6.814, 0.148], ["W", 7.143, 6.813, 0.151], ["W", 3.973, 6.816, 0.151], ["W", 2.402, 4.59, 0.449], ["W", 5.571, 4.589, 0.449], ["W", -0.765, 4.587, 0.451], ["W", 0.811, 2.359, 0.754], ["W", 3.984, 2.36, 0.755], ["W", 7.148, 2.362, 0.756], ["W", 2.376, 0.157, 1.116], ["W", 8.708, 0.157, 1.119], ["W", 5.542, 0.155, 1.127], ["W", -2.408, 13.802, 1.455], ["W", 0.761, 13.806, 1.455], ["W", 3.927, 13.798, 1.459], ["W", -0.833, 11.578, 1.761], ["W", 5.508, 11.583, 1.765], ["W", 2.339, 11.576, 1.768], ["W", 7.11, 9.343, 2.059], ["W", 0.787, 9.342, 2.061], ["W", 3.953, 9.345, 2.071], ["W", -0.761, 7.123, 2.372], ["W", 5.566, 7.129, 2.38], ["W", 2.407, 7.123, 2.389], ["W", 0.844, 4.917, 2.647], ["W", 7.175, 4.916, 2.652], ["W", 4.004, 4.92, 2.653], ["W", 2.418, 2.677, 2.941], ["W", 5.584, 2.68, 2.95], ["W", 8.738, 2.672, 2.957], ["W", 0.757, 0.465, 3.359], ["W", 7.094, 0.455, 3.371], ["W", 3.939, 0.46, 3.384], ["W", 5.478, 14.141, 3.693], ["W", -0.857, 14.133, 3.696], ["W", 2.306, 14.14, 3.709], ["W", 0.715, 11.917, 3.949], ["W", 7.053, 11.911, 3.96], ["W", 3.892, 11.901, 3.964], ["W", -0.831, 9.638, 4.226], ["W", 2.392, 9.628, 4.275], ["W", 5.516, 9.65, 4.283], ["W", 7.194, 7.423, 4.596], ["W", 4.007, 7.417, 4.642], ["W", 0.864, 7.404, 4.648], ["W", -0.677, 5.212, 4.858], ["W", 5.653, 5.242, 4.865], ["W", 2.483, 5.228, 4.903], ["W", 0.912, 3.003, 5.039], ["W", 4.078, 3.009, 5.056], ["W", 7.21, 2.977, 5.082], ["W", 2.25, 0.785, 5.631], ["W", 8.552, 0.751, 5.708], ["W", 5.414, 0.762, 5.786], ["W", 3.757, 14.437, 6.0], ["W", -2.541, 14.494, 6.003], ["W", 0.602, 14.467, 6.05], ["W", 2.207, 12.191, 6.106], ["W", 5.381, 12.267, 6.117], ["W", -0.975, 12.244, 6.152], ["W", 0.702, 9.957, 6.264], ["W", 7.072, 9.905, 6.396], ["W", 3.972, 9.943, 6.508], ["W", 5.642, 7.69, 6.87], ["W", -0.61, 7.677, 6.895], ["W", 7.392, 5.452, 7.011], ["W", -0.474, 3.062, 7.121], ["W", 4.197, 5.412, 7.139], ["W", 2.728, 3.044, 7.157], ["W", 2.539, 7.585, 7.174], ["W", 1.0, 5.347, 7.203], ["W", 5.858, 3.296, 7.252], ["W", 2.006, 10.06, 8.351], ["W", -0.808, 10.63, 8.374], ["W", 3.501, 12.318, 8.386], ["W", 5.049, 14.506, 8.423], ["W", 6.078, 11.398, 8.425], ["W", 0.797, 12.942, 8.434], ["W", -1.844, 13.633, 8.455], ["W", 2.325, 15.207, 8.517], ["W", 2.851, 0.152, 8.54], ["W", 0.212, 0.873, 8.684], ["W", 7.016, 1.544, 8.948], ["W", 7.271, 7.567, 8.972], ["W", 4.302, 2.352, 9.189], ["W", 1.531, 3.179, 9.378], ["W", 8.445, 3.833, 9.411], ["W", 5.827, 4.786, 9.512], ["W", 3.098, 5.398, 9.531], ["W", 0.476, 6.23, 9.67], ["W", 4.735, 7.621, 9.682], ["O", 7.789, 5.763, 9.808], ["W", 2.216, 8.234, 10.124], ["W", -0.316, 9.018, 10.282], ["W", 6.493, 9.755, 10.352], ["W", 3.892, 10.526, 10.407], ["W", 1.251, 11.299, 10.557], ["W", -1.379, 12.02, 10.613], ["W", 5.486, 12.776, 10.652], ["W", 2.839, 13.53, 10.717], ["W", 0.183, 14.255, 10.77], ["W", -2.461, 14.992, 10.834], ["W", 4.398, 15.717, 10.951], ["W", 4.896, 0.584, 11.079], ["W", 2.232, 1.33, 11.212], ["W", 9.069, 2.066, 11.332], ["W", 6.418, 2.828, 11.441], ["W", 3.77, 3.569, 11.566], ["W", 1.093, 4.323, 11.708], ["W", 7.95, 5.096, 11.811], ["W", 5.297, 5.825, 11.907], ["W", 2.708, 6.501, 12.027], ["W", 0.106, 7.272, 12.21], ["W", 6.966, 7.972, 12.236], ["W", 4.341, 8.737, 12.339], ["W", 1.741, 9.493, 12.518], ["W", -0.914, 10.244, 12.607], ["W", 5.962, 10.985, 12.686], ["W", 3.344, 11.733, 12.77], ["W", 0.694, 12.48, 12.873], ["W", -1.949, 13.223, 12.953], ["W", 4.916, 13.952, 13.039], ["W", 2.268, 14.686, 13.137], ["W", -0.383, 15.419, 13.229], ["W", 0.136, 0.299, 13.34], ["W", 6.985, 1.037, 13.445], ["W", 4.34, 1.776, 13.561], ["W", 1.685, 2.504, 13.674], ["W", 8.537, 3.242, 13.794], ["W", 5.898, 3.984, 13.893], ["W", 3.255, 4.713, 14.014], ["W", 0.612, 5.451, 14.134], ["W", 7.476, 6.195, 14.232], ["W", 4.841, 6.941, 14.335], ["W", 2.222, 7.685, 14.461], ["W", -0.41, 8.43, 14.57], ["W", 6.459, 9.168, 14.649], ["W", 3.838, 9.921, 14.765], ["W", 1.205, 10.678, 14.88], ["W", -1.438, 11.422, 14.971], ["W", 5.431, 12.162, 15.076], ["W", 2.793, 12.902, 15.179], ["W", 0.153, 13.642, 15.279], ["W", -2.495, 14.382, 15.376], ["W", 4.363, 15.11, 15.492], ["W", 4.888, -0.001, 15.592], ["W", 2.24, 0.732, 15.705]], "upper_crystal": {"fills_the_heights_above_A": 15.757, "vectors_A": [[-9.507, 0.0, 0.0], [3.169, -15.8449, 0.0], [-2.6408, 0.7394, 0.1056]], "atoms_A": [["W", 9.1, 1.467, 15.809]]}}, "run_times": ["relaxations of the guest in the boundary's holes, on the learned potential PET-MAD (294 atoms): 1,053 s on 32 vCPUs (AMD EPYC).", "r²SCAN relaxation of the boundary with its guest, in our DFT code (294 atoms): 1,207 s on 32 vCPUs (Intel Xeon).", "r²SCAN single points of the grains' perfect crystals, in our DFT code (1 atoms): 8 s on 16 vCPUs (AMD EPYC).", "r²SCAN relaxation of the clean boundary, in our DFT code (292 atoms): 333 s on 32 vCPUs (Intel Xeon).", "relaxations of the guest in the perfect crystal's holes, on the learned potential PET-MAD (145 atoms): 71 s on 32 vCPUs (AMD EPYC).", "r²SCAN relaxation of the guest in the perfect crystal, in our DFT code, 4 runs (144 to 145 atoms): 389 to 1,197 s each on 16 vCPUs (AMD EPYC, AMD EPYC 9755, Intel Xeon 6975P-C).", "r²SCAN single point of the perfect supercell, in our DFT code (144 atoms): 247 s on 16 vCPUs (Intel Xeon).", "r²SCAN single point of the guest in the perfect crystal, in our DFT code (145 atoms): 95 s on one H100.", "r²SCAN single point of the perfect supercell, in our DFT code (144 atoms): 69 s on one H100.", "PBEsol relaxation of the bulk, in our DFT code (1 atoms): 9 s on one H200.", "PBEsol single point of the guest in the perfect crystal, in our DFT code (145 atoms): 57 s on one H100.", "PBEsol single point of the perfect supercell, in our DFT code (144 atoms): 40 s on one H100.", "RPBE relaxation of the bulk, in our DFT code (1 atoms): 7 s on one H200.", "RPBE single point of the guest in the perfect crystal, in our DFT code (145 atoms): 58 s on one H100.", "RPBE single point of the perfect supercell, in our DFT code (144 atoms): 38 s on one H100.", "r²SCAN single point of the bicrystal with its guests, in our DFT code (294 atoms): 167 s on one H100.", "r²SCAN single points of the grains' perfect crystals, in our DFT code (1 atoms): 14 s on one H100.", "PBEsol single point of the bicrystal with its guests, in our DFT code (294 atoms): 93 s on one H100.", "PBEsol single points of the grains' perfect crystals, in our DFT code (1 atoms): 24 s on one H100.", "RPBE single point of the bicrystal with its guests, in our DFT code (294 atoms): 96 s on one H100.", "RPBE single points of the grains' perfect crystals, in our DFT code (1 atoms): 13 s on one H100.", "r²SCAN single point of the bicrystal, in our DFT code (292 atoms): 171 s on one H100.", "PBEsol single point of the bicrystal, in our DFT code (292 atoms): 103 s on one H100.", "RPBE single point of the bicrystal, in our DFT code (292 atoms): 94 s on one H100.", "r²SCAN transmission in our DFT code, 2 runs (429 to 430 atoms): 765 to 804 s each on one H100.", "PBEsol transmission in our DFT code, 2 runs (429 to 430 atoms): 756 to 771 s each on one H100.", "LAK transmission in our DFT code, 2 runs (429 to 430 atoms): 892 to 926 s each on one H100.", "transmission in our DFT code, with no result as it ran out of memory, 4 runs: 33 to 38 s each on one H100.", "PBEsol+SOC transmission in our DFT code, in which at least one calculation stopped for want of memory, 4 runs: 750 to 2,347 s each on 32 vCPUs (AMD EPYC, Intel Xeon).", "r²SCAN relaxation of the boundary with its guests taken out again, in our DFT code (292 atoms): 602 s on 32 vCPUs (Intel Xeon)."]}